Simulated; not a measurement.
{"material": "amorphous SiO₂/largely crystalline HfO₂ with an oxide layer of 75% Y and 25% Ga", "family": "dipole layers between amorphous silica and largely crystalline hafnia", "design": {"dopant": "Ga", "codopant": "Y", "share": 75}, "added_cations_1e14_per_cm2": {"Ga": 1.81, "Y": 5.44}, "method": "Learned potentials made this structure. NEP89 quenched the two films, and PET-MAD relaxed them, and then, with every mass set to 25 u, melted the middle of the stack at 5000 K, held it at 3200 K for 4.5 ps, cooled it to 1400 K in 9 ps and then to 100 K, and relaxed it. r²SCAN at 500 eV (PAW, Γ point, dipole correction) then relaxed it for up to 12 steps, towards 0.12 eV/Å. Atoms tagged 0 stayed where the potentials put them, and those tagged 2 moved as one body. The undoped stacks' and crystalline oxides' values were calculated beforehand in the DFT code, with the same PAW files. A threshold shift is the vacuum step of a blank, which is the same stack with a layer of HfO₂, less this stack's.", "check_against_measurements": "This method missed its check: for six elements, differences between mean shifts were 0.32 V off, where 0.25 was allowed and predicting no change gives 0.44. That supports a large change's direction, and not its size. The other quantities are unchecked. No measured shift was compared for Ga. Measured with Y alone, in other stacks: −0.14 V for 0.1 nm of its oxide, and −0.22 V for 0.7 nm (Zheng et al., IEEE Transactions on Electron Devices, 2022).", "limits": "There is no silicon channel, gate metal or fixed charge, and the layer was put at the interface by hand. The potentials have no explicit long-range electrostatics. PET-MAD's energies favour large dipoles more than r²SCAN's do, so it probably exaggerates differences between layers. The slab's free faces can set its gap. The melt's height is fixed by an assumed volume for each oxide, which the added thickness mostly repeats.", "note": "This is one small glass. Its step scatters from glass to glass by 0.6 to 1.2 V, depending on the layer, so only the mean of many is a prediction. A state's shares are as the DFT code divides it among the atoms, and another division would give other shares.", "zero_of_the_shifts": "The blank only adds HfO₂ to HfO₂, which should shift nothing, yet its vacuum step lies 0.26 ± 0.05 V from that of the stack with no layer, for an unknown cause. So the zero of these shifts is unsure by about that much, and those from the blank were mostly more negative than the measured ones. This layer's mean shift is negative from the blank and positive from the stack with no layer, so the calculation doesn't show which way it moves a threshold.", "threshold_shift_of_all_cells_V": {"mean": -0.229, "standard_error": 0.067, "cells": 128, "mean_from_the_stack_with_no_layer": 0.036}, "r2SCAN": {"vacuum_step_hafnia_less_silica_eV": -1.053, "slab_gap_eV": 4.504, "highest_filled_state_shares": {"O": 0.95, "Si": 0.02, "Hf": 0.01, "Ga": 0.0, "Y": 0.01}, "lowest_empty_state_shares": {"O": 0.41, "Si": 0.0, "Hf": 0.58, "Ga": 0.0, "Y": 0.01}, "threshold_shift_V": -0.409, "largest_force_left_eV_per_angstrom": 0.097, "dopants": {"Ga": {"effective_coordination_number": 3.91, "oxygen_bond_angstrom": 1.835, "share_of_its_oxygens_on_Si": 0.75, "share_of_its_oxygens_on_Hf": 0.0}, "Y": {"effective_coordination_number": 5.03, "oxygen_bond_angstrom": 2.26, "share_of_its_oxygens_on_Si": 0.38, "share_of_its_oxygens_on_Hf": 0.52}}, "Si_O_Si_bridges": 42, "oxygens_on_one_Si": 12, "O_O_bonds": 0}, "structure_from_the_learned_potentials": {"cell_angstrom": [10.5, 10.5, 29.0], "elements": "O Si O O O O O O O O O O O Si Si Si O O Si Si O O O O Si Si O Si Si O Si O Si O O O O Si O Si Si O O O Si O O O O O Si O O O O O O O Si O Si O Si O O Si Si Si Si O O O Hf O O Hf Hf O O O O O O O O O O O O Hf O O O Hf O Hf O O O O O O Hf O Hf O O Hf Hf Hf O O Hf O O O Hf Hf O O O O Hf O Hf Hf O Hf O Hf O Hf O O Hf Hf O O O Hf O O O Hf Ga O O O O O Y Ga O Y Y O O O Y Y O Y O O", "tags": "01100111000100001100110111110001100100111000001010010110000111100011001111121122222111212221111211212221112211212222112211212122112221122211121211111111111111111111", "positions_angstrom": [[9.02, 7.674, 6.197], [8.949, 7.996, 12.297], [3.461, 7.586, 10.677], [6.569, 7.898, 8.807], [5.704, 0.952, 7.849], [5.244, 9.809, 14.295], [7.652, 7.242, 12.973], [2.571, 1.683, 9.876], [7.184, 9.766, 6.259], [5.627, 4.313, 5.631], [6.888, 3.154, 7.516], [1.014, 2.593, 11.796], [9.786, 10.264, 6.157], [10.114, 6.482, 6.535], [3.222, 9.884, 6.477], [6.782, 3.162, 5.888], [1.375, 5.213, 12.398], [10.19, 7.457, 13.196], [4.653, 4.762, 6.897], [9.652, 3.538, 6.172], [5.762, 6.274, 10.625], [0.919, 6.95, 10.567], [3.261, 10.345, 8.029], [5.637, 2.552, 9.934], [4.771, 7.281, 11.512], [2.078, 7.843, 9.874], [1.829, 9.459, 9.907], [0.634, 7.882, 14.507], [9.175, 4.836, 8.794], [6.327, 1.685, 5.397], [5.993, 0.391, 6.325], [7.506, 10.106, 10.397], [5.489, 10.191, 12.736], [0.166, 2.249, 6.03], [3.303, 5.57, 6.472], [0.6, 9.486, 14.792], [5.41, 5.811, 7.863], [2.508, 6.942, 6.889], [5.433, 8.723, 11.962], [5.061, 2.453, 11.487], [7.853, 8.74, 9.557], [2.224, 7.022, 8.482], [3.272, 8.268, 6.397], [9.987, 6.098, 8.127], [8.67, 9.215, 6.688], [1.891, 0.118, 5.856], [8.634, 7.772, 10.657], [4.352, 3.371, 7.733], [8.875, 1.653, 11.648], [10.084, 5.055, 5.725], [0.534, 0.724, 6.56], [9.842, 4.783, 10.341], [1.067, 7.062, 6.178], [4.737, 0.873, 11.919], [6.085, 3.212, 12.446], [8.748, 9.251, 8.309], [8.274, 3.358, 5.316], [9.363, 3.619, 7.755], [5.638, 2.512, 8.322], [3.633, 3.215, 11.596], [8.191, 0.234, 11.762], [4.494, 6.487, 12.907], [0.864, 5.337, 10.861], [4.597, 10.316, 5.757], [0.81, 0.624, 8.189], [6.348, 6.304, 9.063], [2.214, 2.963, 10.843], [10.474, 0.42, 15.234], [2.168, 0.381, 9.079], [7.698, 5.417, 9.058], [7.005, 0.271, 12.892], [1.863, 4.336, 10.007], [0.173, 7.298, 17.839], [6.99, 8.473, 16.153], [0.337, 0.759, 19.405], [1.886, 0.697, 23.251], [1.805, 9.887, 19.586], [0.059, 6.034, 19.5], [3.635, 7.096, 23.683], [3.635, 9.903, 23.624], [7.134, 9.905, 23.631], [7.137, 1.846, 23.682], [3.636, 4.654, 23.629], [9.057, 8.693, 18.067], [8.707, 6.139, 17.61], [3.621, 6.024, 19.873], [8.876, 4.7, 21.675], [8.746, 1.038, 17.993], [8.885, 7.422, 21.868], [8.885, 0.7, 23.254], [5.384, 9.948, 21.67], [5.637, 0.832, 17.82], [2.156, 7.435, 14.204], [5.424, 10.047, 19.497], [0.12, 8.786, 20.074], [1.886, 5.948, 23.256], [7.033, 6.122, 19.532], [5.296, 8.527, 18.17], [8.875, 9.949, 21.67], [7.11, 0.784, 19.89], [7.134, 4.656, 23.637], [5.385, 4.7, 21.674], [5.387, 0.698, 23.255], [7.092, 3.587, 20.05], [5.358, 4.954, 19.557], [3.597, 8.698, 20.042], [3.636, 1.844, 23.681], [0.136, 3.284, 22.156], [10.446, 2.318, 18.041], [1.827, 4.754, 19.493], [1.883, 4.696, 21.673], [1.869, 8.597, 18.008], [3.638, 8.534, 22.153], [1.886, 2.169, 21.864], [5.386, 7.421, 21.87], [1.883, 9.944, 21.668], [3.576, 7.334, 18.382], [8.804, 5.002, 19.525], [0.134, 9.904, 23.621], [0.137, 7.096, 23.681], [5.005, 5.978, 17.584], [1.978, 6.044, 17.894], [0.136, 8.533, 22.152], [3.501, 0.602, 19.338], [7.136, 3.289, 22.158], [8.952, 10.139, 19.527], [7.137, 7.098, 23.684], [3.636, 3.285, 22.155], [0.087, 3.534, 19.928], [7.123, 2.228, 18.431], [0.138, 1.845, 23.68], [8.884, 5.95, 23.259], [5.388, 2.172, 21.87], [0.084, 7.126, 15.851], [7.27, 7.662, 18.032], [5.387, 5.949, 23.26], [8.886, 2.173, 21.868], [0.135, 4.654, 23.627], [7.203, 8.796, 19.867], [3.779, 2.234, 18.256], [3.65, 3.501, 19.988], [1.886, 7.418, 21.866], [1.939, 3.116, 18.131], [7.135, 8.538, 22.156], [10.014, 2.496, 12.804], [0.056, 3.61, 16.365], [7.01, 2.701, 16.204], [0.754, 1.018, 16.572], [8.879, 0.367, 15.287], [5.401, 3.482, 18.142], [5.112, 4.198, 15.959], [2.717, 5.856, 13.507], [3.772, 2.406, 16.267], [1.839, 2.947, 15.402], [6.078, 7.579, 14.459], [8.717, 3.572, 18.104], [6.687, 5.36, 14.804], [3.21, 4.618, 14.762], [6.85, 0.341, 15.71], [7.365, 4.86, 12.718], [9.047, 3.882, 13.622], [8.618, 4.352, 15.9], [0.443, 1.599, 14.16], [9.17, 9.597, 12.372]]}, "structure_after_r2SCAN": {"cell_angstrom": [10.5, 10.5, 29.0], "elements": "O Si O O O O O O O O O O O Si Si Si O O Si Si O O O O Si Si O Si Si O Si O Si O O O O Si O Si Si O O O Si O O O O O Si O O O O O O O Si O Si O Si O O Si Si Si Si O O O Hf O O Hf Hf O O O O O O O O O O O O Hf O O O Hf O Hf O O O O O O Hf O Hf O O Hf Hf Hf O O Hf O O O Hf Hf O O O O Hf O Hf Hf O Hf O Hf O Hf O O Hf Hf O O O Hf O O O Hf Ga O O O O O Y Ga O Y Y O O O Y Y O Y O O", "tags": "01100111000100001100110111110001100100111000001010010110000111100011001111121122222111212221111211212221112211212222112211212122112221122211121211111111111111111111", "positions_angstrom": [[9.02, 7.674, 6.197], [8.873, 7.912, 12.158], [3.397, 7.536, 10.628], [6.569, 7.898, 8.807], [5.704, 0.952, 7.849], [5.068, 9.666, 14.129], [7.573, 7.148, 12.788], [2.648, 1.731, 9.736], [7.184, 9.766, 6.259], [5.627, 4.313, 5.631], [6.888, 3.154, 7.516], [0.858, 2.53, 11.421], [9.786, 10.264, 6.157], [10.114, 6.482, 6.535], [3.222, 9.884, 6.477], [6.782, 3.162, 5.888], [1.301, 5.077, 12.296], [10.145, 7.334, 12.949], [4.653, 4.762, 6.897], [9.652, 3.538, 6.172], [5.722, 6.203, 10.582], [0.871, 6.94, 10.529], [3.261, 10.345, 8.029], [5.62, 2.569, 9.94], [4.707, 7.218, 11.424], [2.023, 7.849, 9.854], [1.815, 9.47, 9.914], [0.56, 7.755, 14.267], [9.175, 4.836, 8.794], [6.327, 1.685, 5.397], [5.993, 0.391, 6.325], [7.374, 10.055, 10.337], [5.339, 10.106, 12.607], [0.166, 2.249, 6.03], [3.303, 5.57, 6.472], [0.574, 9.363, 14.427], [5.41, 5.811, 7.863], [2.508, 6.942, 6.889], [5.382, 8.656, 11.806], [4.944, 2.416, 11.453], [7.824, 8.73, 9.513], [2.224, 7.022, 8.482], [3.272, 8.268, 6.397], [9.987, 6.098, 8.127], [8.67, 9.215, 6.688], [1.891, 0.118, 5.856], [8.621, 7.723, 10.528], [4.352, 3.371, 7.733], [8.71, 1.585, 11.503], [10.084, 5.055, 5.725], [0.534, 0.724, 6.56], [9.811, 4.755, 10.319], [1.067, 7.062, 6.178], [4.61, 0.82, 11.811], [5.905, 3.146, 12.498], [8.748, 9.251, 8.309], [8.274, 3.358, 5.316], [9.363, 3.619, 7.755], [5.638, 2.512, 8.322], [3.525, 3.208, 11.533], [8.062, 0.165, 11.696], [4.411, 6.397, 12.787], [0.829, 5.323, 10.775], [4.597, 10.316, 5.757], [0.81, 0.624, 8.189], [6.348, 6.304, 9.063], [2.162, 2.986, 10.668], [10.438, 0.286, 14.834], [2.168, 0.381, 9.079], [7.698, 5.417, 9.058], [6.857, 0.202, 12.811], [1.852, 4.392, 9.866], [-0.002, 7.104, 17.56], [6.926, 8.356, 15.841], [0.118, 0.465, 18.968], [1.689, 0.378, 22.766], [1.633, 9.634, 19.107], [-0.114, 5.725, 19.115], [3.438, 6.777, 23.198], [3.438, 9.584, 23.139], [6.937, 9.586, 23.146], [6.94, 1.527, 23.197], [3.439, 4.334, 23.144], [8.852, 8.456, 17.664], [8.547, 5.905, 17.238], [3.443, 5.744, 19.397], [8.678, 4.381, 21.19], [8.547, 0.784, 17.519], [8.687, 7.102, 21.383], [8.688, 0.38, 22.769], [5.187, 9.629, 21.185], [5.434, 0.607, 17.404], [2.09, 7.31, 14.036], [5.212, 9.778, 19.031], [-0.031, 8.445, 19.556], [1.689, 5.629, 22.771], [6.84, 5.84, 19.12], [5.102, 8.279, 17.704], [8.677, 9.63, 21.185], [6.927, 0.501, 19.43], [6.936, 4.337, 23.152], [5.187, 4.381, 21.19], [5.19, 0.379, 22.77], [6.892, 3.303, 19.592], [5.167, 4.686, 19.094], [3.401, 8.409, 19.564], [3.438, 1.525, 23.196], [-0.061, 2.965, 21.671], [10.261, 2.069, 17.615], [1.661, 4.471, 19.022], [1.686, 4.376, 21.188], [1.713, 8.362, 17.537], [3.44, 8.215, 21.668], [1.689, 1.85, 21.379], [5.189, 7.102, 21.385], [1.686, 9.625, 21.184], [3.393, 7.065, 17.906], [8.614, 4.736, 19.094], [-0.064, 9.584, 23.136], [-0.061, 6.777, 23.196], [4.868, 5.754, 17.11], [1.773, 5.797, 17.473], [-0.061, 8.214, 21.667], [3.305, 0.331, 18.868], [6.938, 2.97, 21.674], [8.759, 9.894, 19.07], [6.94, 6.778, 23.199], [3.439, 2.966, 21.67], [-0.074, 3.223, 19.456], [6.934, 1.979, 17.999], [-0.06, 1.526, 23.196], [8.687, 5.631, 22.774], [5.191, 1.852, 21.385], [-0.082, 7.023, 15.56], [7.084, 7.409, 17.649], [5.19, 5.63, 22.775], [8.689, 1.854, 21.383], [-0.063, 4.335, 23.142], [6.989, 8.513, 19.428], [3.635, 1.956, 17.767], [3.478, 3.206, 19.51], [1.688, 7.099, 21.381], [1.797, 2.875, 17.629], [6.938, 8.219, 21.671], [9.941, 2.442, 12.536], [-0.122, 3.382, 15.994], [6.88, 2.467, 15.784], [0.676, 0.819, 16.208], [8.851, 0.265, 14.838], [5.23, 3.244, 17.661], [5.045, 3.908, 15.469], [2.652, 5.747, 13.347], [3.664, 2.136, 15.794], [1.736, 2.818, 15.096], [5.97, 7.42, 14.266], [8.525, 3.316, 17.685], [6.63, 5.231, 14.507], [3.117, 4.463, 14.52], [6.835, 0.178, 15.347], [7.282, 4.783, 12.448], [8.961, 3.815, 13.32], [8.484, 4.188, 15.555], [0.435, 1.479, 13.79], [9.038, 9.518, 12.279]]}, "run_times": ["melt and quench of 2 cells with the learned potential PET-MAD, 64 runs (164 atoms): 2,831 to 5,038 s each on 4 vCPUs (AMD EPYC, Intel Xeon).", "r²SCAN relaxation, 128 runs (164 atoms): 103 to 878 s each on 16 vCPUs (AMD EPYC, Intel Xeon).", "HSE06 single point, 4 runs (164 atoms): 434 to 702 s each on 16 vCPUs (AMD EPYC, Intel Xeon)."]}